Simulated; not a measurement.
{"defect": "a vacancy of O", "passivant": "2 N in place of 2 O beside it", "place": "2.2 Å into the amorphous InGaZnO₄ from interface 1, amorphous InGaZnO₄ under amorphous SiO₂", "stack": "amorphous SiO₂ on amorphous InGaZnO₄", "series": ["the passivants of one O vacancy (at O130, a vacancy of O) in a stack of amorphous SiO₂ on amorphous InGaZnO₄, by the passivant", "2 N in place of 2 O beside it at the O vacancy of amorphous InGaZnO₄ in a stack of amorphous SiO₂ on amorphous InGaZnO₄, by its depth at interface 1, amorphous InGaZnO₄ under amorphous SiO₂"], "model": "The clean cell has 245 atoms and is 11.0 × 11.0 Å in the plane. It repeats 14 Å of amorphous InGaZnO₄ and 12 Å of amorphous SiO₂, with no vacuum. The periodic stack has 14 Å of amorphous InGaZnO₄ and 12 Å of amorphous SiO₂, with two abrupt interfaces and no hydrogen. Both glasses were melted and quenched together, with walls to keep their cations from mixing, on the learned potential NEP89, and then annealed on the learned potential PET-MAD, while a restraint kept the layers from polarising along the normal. This one was chosen from 8 that r²SCAN relaxed, by their energies, gaps, built-in fields and odd coordinations. r²SCAN aged it by keeping whichever of 644 local disturbances lowered it, and relaxed its atoms and its period at a fixed area. The disorder of so small a cell leaves a built-in field of about 0.6 V/nm in the amorphous SiO₂, in r²SCAN. It is one model of many possible local structures.", "method": "Plane-wave PAW DFT in our DFT code, with waves that fade out about a cutoff of 510 eV and end at 561, the one k-point (¼, ¼, ¼) and 0.01 eV of Gaussian smearing. The meta-GGA r²SCAN and the screened hybrid HSE06 each relaxed all the atoms, at a fixed lattice. The learned potential PET-MAD, which knows no charge, relaxed 50 starts of the bare defect and 70 with the passivant, and proposed their forms. Rough neutral single points, and then the relaxed states' orbitals, suggested which charges could be stable with the Fermi level between about -0.3 and 2.9 eV on HSE06's scale below. No charge past ±4 was tried, nor past ±2 in a cell that differs from the clean one only by an O atom or an added H. r²SCAN relaxed the likeliest forms, and any that were built by rule, with the charge +2, +1 or 0 when bare and +4, +3, +2, +1, 0, −1 or −2 with the passivant. In each charge that the bare defect or the passivated one held, it also relaxed any new form among the lowest two that another learned potential found from those forms and 32 or more distortions. For the bare and the passivated defect that search had two rounds, whose starts and forms are counted together, repeats included. The second had more and other distortions, and handed up to twice as many forms to r²SCAN. In the end, in the model of the images, one Gaussian and its dipole were replaced, unless that gave a lower energy, by three Gaussian charges of either sign, at the defect's centre and 4 Å above and below it, which add up to its own and are fitted to the far atoms' potential. The forms were then ranked again. HSE06 relaxed the lowest of them, and further starts. Each charge's lowest state was then solved again with a free spin and a search for lower electronic states. A charge counts only if it stays at the defect, and its periodic images are removed by this study's own solution of Komsa and Pasquarello's model for layered dielectrics. The single points are only of the charges that HSE06 holds. So small a cell can't show a shallow level. A layer's band edges are calculated apart, in the same functional on a k-mesh, and lined up by the potential at its inner atoms. They are the bulk material's, and lack a thin layer's confinement, though a monolayer's are those of the lone sheet. A crystal's have r²SCAN's shift from spin–orbit coupling, which nothing else has, and a glass's lie in the tails of its bands. No energy has vibrations or temperature.", "known_errors": "Against 10 measured activation energies of H₂'s reaction with dangling bonds and of the H's loss, with zero-point terms, HSE06 was 0.35 eV off on average (16% of their size). That missed our marks, but beat predicting no change between like cases. The others' mean misses were: HISS 0.36 eV (17%), r²SCAN 0.39 eV (18%). At the Si and Ge of a channel, its barriers counted from H₂ in the gas were on average 0.33 eV too low (21%), and its energies to free an H atom 0.48 eV too high (18%). Some of the measured barriers count from H₂ dissolved in the oxide, which could move that first error by 0.1 eV (6%) either way. Those are all in Si, SiGe, SiC or SiO₂, and no other material's, passivant's or step's energy was checked. r²SCAN's anharmonic X–H stretches were on average 2.6% from 12 measured ones, some of them on free surfaces. That failed our check, as it did no better between like cases than predicting no change. Against 10 measured levels of dangling bonds at Si and SiC under SiO₂, HSE06 was 0.58 eV off on average (28% of the gap). That failed our check, as it did no better between like cases than predicting no change. On Si its +1/0 levels were on average 0.31 eV too low (28%), and its 0/−1 levels 0.13 eV too high (12%). On SiC those of a C adatom over a second-layer C, which may not be the measured centre, were 2.01 eV too high (62%). Against 46 measured levels of main-group defects in bulk crystals, placed in the middle of such stacks' channels, HSE06 gave a value for 43, and was 0.13 eV off on average (7% of the gap). That missed our marks, but beat predicting no change between like cases. Against 24 measured levels of transition metals placed likewise, HSE06 was 0.18 eV off on average (13% of the gap). That passed our check. Against 9 measured levels in insulators, which are less surely assigned, HSE06 gave a value for 7, and was 0.54 eV off on average (8% of the insulator's calculated gap), mostly too low. That missed our marks, but beat predicting no change between like cases. Against 36 measured valence offsets at insulators, HSE06 was 0.73 eV off on average (36% of their size), mostly too low. That missed our marks, but beat predicting no change between like cases. HSE06's isotropic hyperfine couplings were a median of 22% from 9 measured ones. That missed our marks, but beat predicting no change between like cases. This stack's HSE06 barrier for holes from amorphous InGaZnO₄ into amorphous SiO₂, as a mean over its interfaces, is 0.81 eV (51%) under one laboratory's measurement. A 4×4 k-mesh moved r²SCAN's formation energies of seven defects by up to 0.03 eV (about 1%) in a stack on Si that is 12 Å wide, and a Si vacancy's by 0.18 eV (about 5%) in one of 11 Å. The search for forms had one round unless the method says two, and it can miss a lower one, above all in a glass. After one round, a harder search put some charge over 0.1 eV lower in r²SCAN in 18 of 70 random defects, by 0.55 eV on average (19% of those formation energies) and up to 1.3. After two, a third round did so in 8 of 50 others, by 0.47 eV on average (23% of those formation energies) and up to 1.0. A state with fewer than two unpaired electrons had our DFT code's light search for lower electronic states, and its standard one lowered none of 180 such states. In 139 defects, VASP's r²SCAN levels on the same structures differed by 0.02 eV on average (0.8% of the first layer's HSE06 gap). In 73 cases drawn at random, a wider search from another seed found a passivated form over 0.1 eV lower in r²SCAN for 21, by up to 3.44 eV (74% of its binding energy). In 69 cases, VASP's r²SCAN binding energy on the same structures differed by 0.03 eV on average (0.5%).", "notes": ["Bare: No vacancy was annealed. An ionic glass can close up around an ionised one, so charge +2 may reach lower forms, which would raise its levels. In two bulk cells of amorphous IGZO, anneals gained 0.5 to 0.9 eV, though much of that may have been the glass's own ageing.", "Bare: A level within about 1 eV of an edge of amorphous InGaZnO₄ may be that of a carrier which the glass traps by itself, beside the defect.", "Bare: At a level outside the gap of amorphous InGaZnO₄, one of the two charges would in time give its carrier to those bands. It stays at the defect here, since this thin cell's gap is wider or its own atoms hold it.", "With the passivant: In charge +2 the atoms ended in different forms in HSE06 and r²SCAN, so part of their difference is one of structure.", "With the passivant: A level within about 1 eV of an edge of amorphous InGaZnO₄ may be that of a carrier which the glass traps by itself, beside the defect.", "With the passivant: In r²SCAN charge +2 has another spin than in HSE06."], "conventions": "Edges, levels and orbitals count from each functional's own valence edge of amorphous InGaZnO₄, where that layer comes nearest to the bare defect. A built-in field makes that edge vary with depth, which moves any energy that changes the charge. A binding energy is what it takes to remove the passivant, and a reaction energy is negative where passivation gives energy off. An energy at an edge or at mid-gap has the Fermi level there in amorphous InGaZnO₄, and each defect in its lowest held charge. Atoms keep their numbers in the clean stack, added ones follow those, and z runs across the layers. Each near atom is at its periodic image nearest the defect, so a bond may cross the cell's edge. An IAO charge is an atom's charge in our DFT code's intrinsic atomic orbitals.", "band_edges_eV": {"HSE06": {"amorphous InGaZnO₄": {"valence": 0.0, "conduction": 2.62}, "amorphous SiO₂": {"valence": -0.37, "conduction": 7.1}}, "HISS": {"amorphous InGaZnO₄": {"valence": 0.0, "conduction": 3.55}, "amorphous SiO₂": {"valence": -0.5, "conduction": 8.04}}, "TASK": {"amorphous InGaZnO₄": {"valence": 0.0, "conduction": 2.47}, "amorphous SiO₂": {"valence": -0.57, "conduction": 7.93}}, "r²SCAN": {"amorphous InGaZnO₄": {"valence": 0.0, "conduction": 1.51}, "amorphous SiO₂": {"valence": -0.38, "conduction": 5.98}}}, "reaction_energy_at_mid-gap_eV": {"exchanging atoms with N₂ molecules and O₂ molecules": {"HSE06": 9.05, "HISS": 9.37, "r²SCAN": 8.57}}, "effect on the gap of amorphous InGaZnO₄": {"bare, it has a deep level in the gap; with the passivant, it has a deep level in the gap": ["HSE06", "HISS", "TASK", "r²SCAN"]}, "lowest_held_charges_as_the_Fermi_level_rises_through_that_gap": {"bare": {"HSE06": ["+2", "0"], "HISS": ["+2", "0"], "TASK": ["+2", "0"], "r²SCAN": ["+2", "0"]}, "passivated": {"HSE06": ["+2", "+1", "0"], "HISS": ["+2", "+1", "0"], "TASK": ["+2", "+1", "0"], "r²SCAN": ["+2", "+1", "0"]}}, "charge_transition_levels_eV": {"bare": {"+2/+1, which are never the lowest together in HSE06": {"HSE06": 3.03, "HISS": 3.73, "TASK": 2.04, "r²SCAN": 1.91}, "+2/0": {"HSE06": 2.43, "HISS": 3.02, "TASK": 1.57, "r²SCAN": 1.44}, "+1/0, which are never the lowest together in HSE06": {"HSE06": 1.83, "HISS": 2.31, "TASK": 1.1, "r²SCAN": 0.96}}, "passivated": {"+2/+1": {"HSE06": 1.09, "HISS": 1.72, "TASK": 0.12, "r²SCAN": 0.26}, "+1/0": {"HSE06": 1.61, "HISS": 2.17, "TASK": 0.85, "r²SCAN": 0.81}}}, "agreement_of_the_functionals": {"all_give_the_reaction_with_the_elements_one_sign": true}, "bare_at_mid-gap_in_HSE06": [{"charge": "+2", "net_spin_moment_mu_B": 0, "atoms": [{"atom": "Ga14", "bonds_angstrom": {"O61": 1.782, "O123": 1.813, "O72": 1.862, "O203": 1.898}, "bond_angles_degrees": [99.3, 101.5, 104.3, 111.2, 115.6, 120.9], "iao_charge": 1.07, "iao_charge_in_the_clean_stack": 1.07}, {"atom": "Zn56", "bonds_angstrom": {"O63": 1.903, "O67": 1.95, "O194": 1.988, "O105": 2.111}, "bond_angles_degrees": [74.8, 80.0, 101.4, 101.7, 153.6, 168.1], "iao_charge": 1.54, "iao_charge_in_the_clean_stack": 1.55}, {"atom": "In36", "bonds_angstrom": {"O209": 2.076, "O66": 2.076, "O243": 2.111, "O63": 2.123, "O85": 2.177}, "iao_charge": 1.26, "iao_charge_in_the_clean_stack": 1.23}, {"atom": "Ga5", "bonds_angstrom": {"O221": 1.842, "O224": 1.861, "O69": 1.887, "O72": 1.909}, "bond_angles_degrees": [92.5, 101.6, 108.8, 109.4, 111.4, 127.2], "iao_charge": 1.08, "iao_charge_in_the_clean_stack": 1.07}, {"atom": "O203", "bonds_angstrom": {"Ga14": 1.898, "Ga9": 1.903, "Zn49": 1.949}, "bond_angles_degrees": [105.9, 114.2, 139.5], "iao_charge": -0.92, "iao_charge_in_the_clean_stack": -0.91}, {"atom": "In25", "bonds_angstrom": {"O188": 2.057, "O83": 2.061, "O202": 2.08, "O123": 2.133, "O184": 2.144}, "iao_charge": 1.19, "iao_charge_in_the_clean_stack": 1.19}], "distances_across_the_defect_angstrom": {"Zn56–In36": 3.42, "Ga14–Zn56": 4.39, "Ga14–In36": 4.82}, "new_bonds_angstrom": {"Ga14–O203": 1.9, "Zn52–O179": 2.27}, "broken_bonds_angstrom": {"Ga5–O203": 2.65, "In25–O203": 2.73}, "largest_move_of_a_host_atom_angstrom": {"within 5 Å": 1.14, "beyond": 0.48}, "included_correction_for_periodic_images_eV": 0.4}], "passivated_in_HSE06": [{"charge": "+2", "net_spin_moment_mu_B": 2, "atoms": [{"atom": "N246", "bonds_angstrom": {"Si165": 1.755, "Zn56": 1.895, "In36": 2.144}, "bond_angles_degrees": [113.2, 116.9, 129.9], "iao_charge": -0.85}, {"atom": "N247", "bonds_angstrom": {"Ga14": 1.905, "Ga19": 1.906, "Ga5": 1.947}, "bond_angles_degrees": [100.6, 107.1, 150.7], "iao_charge": -0.6}, {"atom": "Ga14", "bonds_angstrom": {"O61": 1.78, "O123": 1.816, "N247": 1.905, "O203": 1.906}, "bond_angles_degrees": [97.4, 102.1, 104.0, 112.4, 114.5, 121.7], "iao_charge": 1.02, "iao_charge_in_the_clean_stack": 1.07}, {"atom": "Zn56", "bonds_angstrom": {"N246": 1.895, "O194": 1.951, "O67": 1.957, "O105": 2.199}, "bond_angles_degrees": [73.9, 81.1, 98.9, 103.3, 153.1, 166.2], "iao_charge": 1.51, "iao_charge_in_the_clean_stack": 1.55}, {"atom": "In36", "bonds_angstrom": {"O66": 2.081, "O209": 2.095, "O243": 2.14, "N246": 2.144, "O85": 2.152}, "iao_charge": 1.2, "iao_charge_in_the_clean_stack": 1.23}, {"atom": "Ga5", "bonds_angstrom": {"O221": 1.853, "O224": 1.867, "O69": 1.894, "N247": 1.947}, "bond_angles_degrees": [94.6, 97.4, 109.9, 111.2, 111.5, 126.7], "iao_charge": 1.03, "iao_charge_in_the_clean_stack": 1.07}, {"atom": "O203", "bonds_angstrom": {"Ga9": 1.895, "Ga14": 1.906, "Zn49": 1.937}, "bond_angles_degrees": [105.7, 114.3, 139.3], "iao_charge": -0.93, "iao_charge_in_the_clean_stack": -0.91}, {"atom": "In25", "bonds_angstrom": {"O188": 2.063, "O83": 2.066, "O202": 2.079, "O123": 2.128, "O184": 2.141}, "iao_charge": 1.19, "iao_charge_in_the_clean_stack": 1.19}], "distances_across_the_defect_angstrom": {"Zn56–In36": 3.44, "Ga14–Zn56": 4.31, "Ga14–In36": 4.81}, "new_bonds_angstrom": {"Ga5–N247": 1.95, "Ga14–O203": 1.91, "Ga14–N247": 1.91, "Ga19–N247": 1.91, "In36–N246": 2.14, "Zn52–O179": 2.27, "Zn56–N246": 1.9, "Si165–N246": 1.76}, "broken_bonds_angstrom": {"Ga5–O203": 2.71, "In25–O203": 2.74}, "largest_move_of_a_host_atom_angstrom": {"within 5 Å": 1.14, "beyond": 0.3}, "hirshfeld_spins": {"N247": 0.79, "N246": 0.78}, "hyperfine_couplings_MHz": [{"atom": "In36", "isotope": "In-115", "isotropic": -91.8, "principal_values": [-96.2, -91.8, -87.3]}, {"atom": "N247", "isotope": "N-14", "isotropic": 15.8, "principal_values": [-4.7, -4.5, 56.5]}, {"atom": "N246", "isotope": "N-14", "isotropic": 15.2, "principal_values": [-5.3, -4.8, 55.7]}, {"atom": "Ga14", "isotope": "Ga-69", "isotropic": -52.8, "principal_values": [-55.2, -54.2, -49.0]}], "localised_orbitals": [{"eV": 2.0, "spin": "down", "filling": 0.0, "share_on_the_near_atoms": 0.92, "largest_shares": {"N246": 0.67}}, {"eV": 2.15, "spin": "down", "filling": 0.0, "share_on_the_near_atoms": 0.92, "largest_shares": {"N247": 0.66}}], "included_correction_for_periodic_images_eV": 0.39}, {"charge": "+1", "net_spin_moment_mu_B": 1, "atoms": [{"atom": "N246", "bonds_angstrom": {"Si165": 1.788, "Zn56": 2.007, "In36": 2.139}, "bond_angles_degrees": [114.0, 116.9, 129.1], "iao_charge": -0.82}, {"atom": "N247", "bonds_angstrom": {"Ga14": 1.834, "Ga19": 1.848, "Ga5": 1.866}, "bond_angles_degrees": [99.7, 107.0, 138.4], "iao_charge": -0.96}, {"atom": "Ga14", "bonds_angstrom": {"N247": 1.834, "O61": 1.834, "O123": 1.842, "O203": 1.996}, "bond_angles_degrees": [98.4, 99.0, 99.5, 115.8, 117.6, 126.7], "iao_charge": 0.98, "iao_charge_in_the_clean_stack": 1.07}, {"atom": "Zn56", "bonds_angstrom": {"O67": 1.972, "O194": 1.994, "N246": 2.007, "O61": 2.078}, "bond_angles_degrees": [81.5, 93.7, 100.1, 100.9, 116.8, 141.4], "iao_charge": 1.52, "iao_charge_in_the_clean_stack": 1.55}, {"atom": "In36", "bonds_angstrom": {"O66": 2.098, "O209": 2.136, "N246": 2.139, "O85": 2.145, "O243": 2.146}, "iao_charge": 1.2, "iao_charge_in_the_clean_stack": 1.23}, {"atom": "Ga5", "bonds_angstrom": {"N247": 1.866, "O221": 1.895, "O224": 1.92, "O69": 1.946}, "bond_angles_degrees": [93.9, 104.1, 105.2, 111.4, 118.7, 118.8], "iao_charge": 1.02, "iao_charge_in_the_clean_stack": 1.07}, {"atom": "O203", "bonds_angstrom": {"Zn49": 1.916, "Ga9": 1.94, "Ga14": 1.996}, "bond_angles_degrees": [106.3, 117.6, 136.0], "iao_charge": -0.93, "iao_charge_in_the_clean_stack": -0.91}, {"atom": "Ga7", "bonds_angstrom": {"O214": 1.848, "O189": 1.855, "O208": 1.905, "O69": 1.934}, "bond_angles_degrees": [97.7, 98.7, 101.6, 109.2, 114.7, 129.9], "iao_charge": 1.11, "iao_charge_in_the_clean_stack": 1.09}], "distances_across_the_defect_angstrom": {"Ga14–Zn56": 3.19, "Zn56–In36": 3.53, "Ga14–In36": 4.44}, "new_bonds_angstrom": {"Ga5–N247": 1.87, "Ga14–O203": 2.0, "Ga14–N247": 1.83, "Ga19–N247": 1.85, "In36–N246": 2.14, "Zn54–O108": 2.14, "Zn56–O61": 2.08, "Zn56–N246": 2.01, "Si165–N246": 1.79}, "broken_bonds_angstrom": {"Ga5–O203": 2.52, "Ga7–O68": 2.59, "In25–O203": 2.84, "Zn54–O61": 3.92, "Zn56–O105": 2.97}, "largest_move_of_a_host_atom_angstrom": {"within 5 Å": 1.29, "beyond": 0.34}, "hirshfeld_spins": {"N246": 0.8}, "hyperfine_couplings_MHz": [{"atom": "In36", "isotope": "In-115", "isotropic": -256.8, "principal_values": [-265.9, -256.3, -248.0]}, {"atom": "N246", "isotope": "N-14", "isotropic": 33.0, "principal_values": [-8.4, -7.2, 114.5]}, {"atom": "Zn56", "isotope": "Zn-67", "isotropic": -33.0, "principal_values": [-35.4, -32.6, -31.2]}, {"atom": "Si165", "isotope": "Si-29", "isotropic": 32.3, "principal_values": [30.3, 32.9, 33.7]}], "localised_orbitals": [{"eV": 0.33, "spin": "up", "filling": 1.0, "share_on_the_near_atoms": 0.84, "largest_shares": {"N247": 0.68}}, {"eV": 0.33, "spin": "down", "filling": 1.0, "share_on_the_near_atoms": 0.84, "largest_shares": {"N247": 0.68}}, {"eV": 2.58, "spin": "down", "filling": 0.0, "share_on_the_near_atoms": 0.92, "largest_shares": {"N246": 0.71}}], "included_correction_for_periodic_images_eV": 0.06, "near_atoms_angstrom": {"Zn56": [-1.37, 0.67, 1.33], "N246": [0.54, 1.17, 1.67], "In36": [2.03, -0.2, 0.98], "N247": [-0.41, -1.78, -1.73], "O61": [-2.58, -0.31, -0.05], "Ga14": [-1.78, -1.9, -0.52], "O243": [0.84, -1.56, 2.13], "O85": [2.23, -2.01, -0.16], "Ga19": [1.39, -2.17, -1.82], "O209": [3.09, 1.01, -0.44], "In37": [-1.13, 3.03, -0.81], "O67": [-1.94, 2.53, 1.03], "O123": [-1.71, -2.66, 1.16], "O214": [-0.13, 1.27, -3.35], "O208": [2.2, -0.79, -2.77], "Si165": [1.2, 2.62, 2.47], "O194": [-2.63, 0.84, 2.87], "Ga7": [0.79, -0.23, -3.93], "Ga5": [-1.22, -2.59, -3.2], "O64": [0.47, 3.92, 1.81], "O66": [3.91, -0.16, 1.91], "O212": [2.77, 2.7, 2.21], "O203": [-2.91, -3.25, -1.45], "O69": [0.13, -1.97, -4.45], "O177": [0.71, 2.71, 4.03], "O224": [-2.88, -1.87, -3.85], "O221": [-1.0, -4.47, -3.17], "O189": [1.84, 0.23, -5.39], "Zn49": [-4.72, -2.77, -1.86], "Ga9": [-2.65, -5.04, -2.15]}}, {"charge": "0", "net_spin_moment_mu_B": 0, "atoms": [{"atom": "N246", "bonds_angstrom": {"Si165": 1.668, "Zn56": 1.837, "In36": 2.023}, "bond_angles_degrees": [111.1, 118.3, 127.6], "iao_charge": -1.27}, {"atom": "N247", "bonds_angstrom": {"Ga14": 1.832, "Ga19": 1.848, "Ga5": 1.865}, "bond_angles_degrees": [96.8, 106.3, 138.4], "iao_charge": -0.95}, {"atom": "Ga14", "bonds_angstrom": {"O61": 1.807, "O123": 1.829, "N247": 1.832, "O203": 2.001}, "bond_angles_degrees": [90.9, 98.2, 101.7, 113.2, 116.3, 125.9], "iao_charge": 0.99, "iao_charge_in_the_clean_stack": 1.07}, {"atom": "Zn56", "bonds_angstrom": {"N246": 1.837, "O194": 1.944, "O67": 2.022}, "bond_angles_degrees": [79.3, 100.2, 171.1], "iao_charge": 1.48, "iao_charge_in_the_clean_stack": 1.55}, {"atom": "In36", "bonds_angstrom": {"N246": 2.023, "O66": 2.119, "O209": 2.156, "O85": 2.159, "O243": 2.19}, "iao_charge": 1.17, "iao_charge_in_the_clean_stack": 1.23}, {"atom": "Ga5", "bonds_angstrom": {"N247": 1.865, "O221": 1.881, "O224": 1.885, "O69": 1.94}, "bond_angles_degrees": [93.3, 102.7, 106.1, 114.1, 114.4, 120.9], "iao_charge": 1.0, "iao_charge_in_the_clean_stack": 1.07}, {"atom": "O203", "bonds_angstrom": {"Ga9": 1.885, "Zn49": 1.969, "Ga14": 2.001}, "bond_angles_degrees": [101.7, 115.0, 142.4], "iao_charge": -0.93, "iao_charge_in_the_clean_stack": -0.91}, {"atom": "Ga7", "bonds_angstrom": {"O214": 1.84, "O208": 1.866, "O189": 1.874, "O69": 1.94}, "bond_angles_degrees": [97.6, 99.5, 99.5, 106.9, 112.7, 134.8], "iao_charge": 1.11, "iao_charge_in_the_clean_stack": 1.09}], "distances_across_the_defect_angstrom": {"Zn56–In36": 3.31, "Ga14–Zn56": 4.23, "Ga14–In36": 4.61}, "new_bonds_angstrom": {"Ga5–N247": 1.86, "Ga14–O203": 2.0, "Ga14–N247": 1.83, "Ga19–N247": 1.85, "In36–N246": 2.02, "Zn56–N246": 1.84, "Si165–N246": 1.67}, "broken_bonds_angstrom": {"Ga5–O203": 2.56, "Ga7–O68": 2.66, "Zn60–O62": 2.67}, "largest_move_of_a_host_atom_angstrom": {"within 5 Å": 0.98, "beyond": 0.28}, "localised_orbitals": [{"eV": 0.25, "spin": "both", "filling": 1.0, "share_on_the_near_atoms": 0.81, "largest_shares": {"N246": 0.3, "O67": 0.15, "Zn56": 0.14, "O209": 0.07}}, {"eV": 0.61, "spin": "both", "filling": 1.0, "share_on_the_near_atoms": 0.84, "largest_shares": {"N247": 0.65}}, {"eV": 0.93, "spin": "both", "filling": 1.0, "share_on_the_near_atoms": 0.92, "largest_shares": {"N246": 0.68}}], "included_correction_for_periodic_images_eV": -0.01}], "higher_forms_with_the_passivant": {"charge +2": {"HSE06": [{"eV_higher": 0.01, "net_spin_moment_mu_B": 0, "new_bonds_angstrom": {"Ga5–N247": 1.94, "Ga14–O203": 1.93, "Ga14–N247": 1.92, "Ga19–N247": 1.91, "In36–N246": 2.14, "Zn52–O179": 2.27, "Zn54–O108": 2.21, "Zn56–N246": 1.9, "Si165–N246": 1.76}, "broken_bonds_angstrom": {"Ga5–O203": 2.58, "In25–O203": 2.81, "Zn54–O61": 3.24}}], "r²SCAN": [{"eV_higher": 0.01, "net_spin_moment_mu_B": 2, "new_bonds_angstrom": {"Ga5–N247": 1.94, "Ga14–O203": 1.93, "Ga14–N247": 1.91, "Ga19–N247": 1.92, "In36–N246": 2.14, "Zn52–O179": 2.28, "Zn54–O108": 2.14, "Zn56–O61": 2.16, "Zn56–N246": 1.98, "Si165–N246": 1.79}, "broken_bonds_angstrom": {"Ga5–O203": 2.57, "In25–O203": 2.89, "Zn44–O89": 2.7, "Zn54–O61": 3.86, "Zn56–O105": 2.84}}, {"eV_higher": 1.13, "net_spin_moment_mu_B": 0, "new_bonds_angstrom": {"Ga5–N247": 1.89, "Ga14–O203": 1.98, "Ga14–N247": 1.86, "Ga19–N247": 1.87, "In36–N246": 2.12, "Zn52–O179": 2.28, "Zn54–O108": 2.14, "Zn56–O61": 2.13, "Zn56–N246": 1.94, "Si165–N246": 1.76}, "broken_bonds_angstrom": {"Ga5–O203": 2.52, "In25–O203": 2.85, "Zn54–O61": 3.91, "Zn56–O105": 2.89}}]}, "charge +1": {"HSE06": [{"eV_higher": 0.09, "net_spin_moment_mu_B": 1, "new_bonds_angstrom": {"Ga5–N247": 1.87, "Ga14–O203": 1.99, "Ga14–N247": 1.83, "Ga19–N247": 1.85, "In36–N246": 2.15, "Zn56–N246": 1.89, "Si165–N246": 1.75}, "broken_bonds_angstrom": {"Ga5–O203": 2.6, "Ga7–O68": 2.62, "Zn60–O62": 2.62}}], "r²SCAN": [{"eV_higher": 0.1, "net_spin_moment_mu_B": 1, "new_bonds_angstrom": {"Ga5–N247": 1.87, "Ga14–O203": 2.0, "Ga14–N247": 1.83, "Ga19–N247": 1.85, "In36–N246": 2.15, "Zn49–O61": 2.18, "Zn56–N246": 1.88, "Si165–N246": 1.75}, "broken_bonds_angstrom": {"Ga5–O203": 2.55}}, {"eV_higher": 0.15, "net_spin_moment_mu_B": 1, "new_bonds_angstrom": {"Ga5–N247": 1.87, "Ga14–O203": 2.08, "Ga14–N247": 1.84, "Ga19–N247": 1.84, "In36–N246": 2.15, "Zn54–O108": 2.16, "Zn56–N246": 1.89, "Si165–N246": 1.76}, "broken_bonds_angstrom": {"Ga5–O203": 2.42, "Ga7–O68": 2.54, "In25–O203": 2.72, "Zn54–O61": 3.6}}, {"eV_higher": 0.2, "net_spin_moment_mu_B": 1, "new_bonds_angstrom": {"Ga5–N247": 1.93, "Ga14–O203": 1.94, "Ga14–N247": 1.89, "Ga19–N247": 1.92, "In36–N246": 2.09, "Zn49–O61": 2.12, "Zn52–O179": 2.27, "Zn54–O108": 2.24, "Zn56–N246": 1.89, "Si165–N246": 1.73}, "broken_bonds_angstrom": {"Ga5–O203": 2.51}}]}, "charge 0": {"HSE06": [{"eV_higher": 0.12, "net_spin_moment_mu_B": 0, "new_bonds_angstrom": {"Ga5–N247": 1.86, "Ga14–O203": 2.01, "Ga14–N247": 1.84, "Ga19–N247": 1.86, "In26–O202": 2.5, "In36–N246": 2.06, "Zn54–O108": 2.14, "Zn56–O61": 2.1, "Zn56–N246": 1.92, "Si165–N246": 1.71}, "broken_bonds_angstrom": {"Ga5–O203": 2.51, "Ga7–O68": 2.62, "In25–O203": 2.75, "In30–O202": 3.02, "Zn54–O61": 3.88, "Zn56–O105": 3.06}}], "r²SCAN": [{"eV_higher": 0.07, "net_spin_moment_mu_B": 0, "new_bonds_angstrom": {"Ga5–N247": 1.87, "Ga14–O203": 2.05, "Ga14–N247": 1.84, "Ga19–N247": 1.86, "In36–N246": 2.08, "Zn54–O108": 2.15, "Zn56–O61": 2.11, "Zn56–N246": 1.93, "Si165–N246": 1.72}, "broken_bonds_angstrom": {"Ga5–O203": 2.41, "Ga7–O68": 2.57, "In25–O203": 2.77, "Zn54–O61": 3.87, "Zn56–O105": 2.93}}, {"eV_higher": 0.12, "net_spin_moment_mu_B": 0, "new_bonds_angstrom": {"Ga5–N247": 1.87, "Ga14–O203": 2.12, "Ga14–N247": 1.84, "Ga19–N247": 1.85, "In36–N246": 2.03, "Zn54–O108": 2.18, "Zn56–N246": 1.84, "Si165–N246": 1.67}, "broken_bonds_angstrom": {"Ga5–O203": 2.36, "Ga7–O68": 2.57, "In25–O203": 2.7, "Zn54–O61": 3.4}}]}}, "charges_tried_and_not_held_with_the_passivant": {"HSE06": {"+3": "the charge or a change of bonds went elsewhere in the stack"}, "r²SCAN": {"+4": "a hole lay in the stack's own filled states, wholly or in part", "+3": "the charge or a change of bonds went elsewhere in the stack"}}, "run_times": ["r²SCAN relaxation in our DFT code, 73 runs (244 to 245 atoms): 102 to 2,888 s each on 16 vCPUs (AMD EPYC, AMD EPYC 9755, Intel Xeon, Intel Xeon 6975P-C, Intel Xeon Platinum 8488C).", "search of the defect's forms with the learned potential PET-MAD, 4 runs (244 atoms): 316 to 597 s each on 16 vCPUs (AMD EPYC, Intel Xeon).", "r²SCAN single point with a search for lower states in our DFT code, 7 runs (244 to 245 atoms): 126 to 544 s each on 16 vCPUs (AMD EPYC, Intel Xeon).", "r²SCAN rough single points on the proposed forms in our DFT code, 10 runs (244 atoms): 88 to 312 s each on 16 vCPUs (AMD EPYC, AMD EPYC 9755, Intel Xeon, Intel Xeon 6975P-C).", "relaxations with a learned potential, and not DFT, 12 runs (244 atoms): 4 to 17 s each on one shared H100.", "HSE06 relaxation in our DFT code, 4 runs (244 to 245 atoms): 17 to 39 s each on one H200.", "HSE06 single point with a search for lower states in our DFT code, 2 runs (244 to 245 atoms): 38 to 39 s each on one H200.", "HSE06 relaxation in our DFT code (244 atoms): 22 s on one H100.", "HSE06 single point with a search for lower states in our DFT code, 2 runs (244 atoms): 36 to 61 s each on one H100.", "HSE06 relaxation in our DFT code, 7 runs (244 atoms): 558 to 4,860 s each on 16 vCPUs (AMD EPYC, Intel Xeon, Intel Xeon 6975P-C).", "HSE06 single point with a search for lower states in our DFT code, 3 runs (244 atoms): 630 to 1,782 s each on 32 vCPUs (AMD EPYC, Intel Xeon).", "HISS single point with a search for lower states in our DFT code, 4 runs (244 to 245 atoms): 51 to 65 s each on one H200.", "TASK single point with a search for lower states in our DFT code, 7 runs (244 to 245 atoms): 119 to 571 s each on 16 vCPUs (AMD EPYC, AMD EPYC 9755, Intel Xeon).", "HISS single point with a search for lower states in our DFT code, 3 runs (244 atoms): 713 to 1,483 s each on 32 vCPUs (AMD EPYC)."]}